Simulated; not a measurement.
{"material": "amorphous SiO₂/largely crystalline HfO₂ with an oxide layer of 50% Ag and 50% Tl", "family": "dipole layers between amorphous silica and largely crystalline hafnia", "design": {"dopant": "Ag", "codopant": "Tl", "share": 50}, "added_cations_1e14_per_cm2": {"Ag": 3.63, "Tl": 3.63}, "method": "Learned potentials made this structure. NEP89 quenched the two films, and PET-MAD relaxed them, and then, with every mass set to 25 u, melted the middle of the stack at 5000 K, held it at 3200 K for 4.5 ps, cooled it to 1400 K in 9 ps and then to 100 K, and relaxed it. r²SCAN at 500 eV (PAW, Γ point, dipole correction) then relaxed it for up to 12 steps, towards 0.12 eV/Å. Atoms tagged 0 stayed where the potentials put them, and those tagged 2 moved as one body. The undoped stacks' and crystalline oxides' values were calculated beforehand in the DFT code, with the same PAW files. A threshold shift is the vacuum step of a blank, which is the same stack with a layer of HfO₂, less this stack's.", "check_against_measurements": "This method missed its check: for six elements, differences between mean shifts were 0.32 V off, where 0.25 was allowed and predicting no change gives 0.44. That supports a large change's direction, and not its size. The other quantities are unchecked. No measured shift was compared for Ag. No measured shift was compared for Tl.", "limits": "There is no silicon channel, gate metal or fixed charge, and the layer was put at the interface by hand. The potentials have no explicit long-range electrostatics. PET-MAD's energies favour large dipoles more than r²SCAN's do, so it probably exaggerates differences between layers. The slab's free faces can set its gap. The melt's height is fixed by an assumed volume for each oxide, which the added thickness mostly repeats.", "note": "This is one small glass. Its step scatters from glass to glass by 0.6 to 1.2 V, depending on the layer, so only the mean of many is a prediction. A state's shares are as the DFT code divides it among the atoms, and another division would give other shares.", "zero_of_the_shifts": "The blank only adds HfO₂ to HfO₂, which should shift nothing, yet its vacuum step lies 0.26 ± 0.05 V from that of the stack with no layer, for an unknown cause. So the zero of these shifts is unsure by about that much, and those from the blank were mostly more negative than the measured ones.", "threshold_shift_of_all_cells_V": {"mean": -0.949, "standard_error": 0.081, "cells": 123, "mean_from_the_stack_with_no_layer": -0.672}, "r2SCAN": {"vacuum_step_hafnia_less_silica_eV": -1.27, "slab_gap_eV": 3.421, "highest_filled_state_shares": {"O": 0.4, "Si": 0.02, "Hf": 0.0, "Tl": 0.03, "Ag": 0.54}, "lowest_empty_state_shares": {"O": 0.44, "Si": 0.04, "Hf": 0.08, "Tl": 0.15, "Ag": 0.29}, "threshold_shift_V": 0.125, "largest_force_left_eV_per_angstrom": 0.097, "dopants": {"Ag": {"effective_coordination_number": 2.45, "oxygen_bond_angstrom": 2.226, "share_of_its_oxygens_on_Si": 0.88, "share_of_its_oxygens_on_Hf": 0.25}, "Tl": {"effective_coordination_number": 4.28, "oxygen_bond_angstrom": 2.711, "share_of_its_oxygens_on_Si": 0.65, "share_of_its_oxygens_on_Hf": 0.65}}, "Si_O_Si_bridges": 41, "oxygens_on_one_Si": 14, "O_O_bonds": 0}, "structure_from_the_learned_potentials": {"cell_angstrom": [10.5, 10.5, 29.0], "elements": "O O O O O O O O O Si O O Si Si O Si Si Si O O O O O O O Si O O O O O Si O O O O O O O O O O Si Si Si O Si O O O Si O O O Si Si O O Si Si Si O Si O Si Si O O Si O Si Si O Hf O O Hf Hf Hf O O Hf Hf O O O O Hf O O O O Hf Hf Hf Hf Hf O O O O Hf Hf O O O Hf O Hf O O O Hf Hf O O Hf O O Hf O Hf O O O Hf Hf O O O O O O Hf O O O O O O O O O O O O Tl Ag O Tl Tl Ag Ag O Tl Ag", "tags": "011011101101010001010010001001110010000111001101111111010001000001001111211122121221111211221111112221122222122211212222221212211111221222121111111111111111", "positions_angstrom": [[2.528, 2.356, 7.858], [2.035, 9.942, 9.57], [8.441, 9.908, 10.6], [9.384, 2.866, 5.585], [0.939, 1.287, 12.738], [10.386, 3.717, 12.095], [3.212, 6.024, 12.935], [5.701, 1.542, 8.243], [4.503, 2.326, 10.714], [1.626, 8.423, 9.782], [9.777, 0.232, 5.854], [1.15, 5.719, 11.183], [1.121, 2.605, 8.632], [10.214, 0.281, 16.862], [4.651, 5.591, 5.315], [5.046, 5.304, 8.469], [5.757, 1.38, 6.63], [9.088, 8.82, 9.622], [10.267, 6.33, 7.67], [7.388, 2.988, 16.576], [6.161, 8.542, 7.972], [0.676, 4.146, 8.475], [7.029, 1.844, 10.314], [8.3, 8.687, 6.303], [2.06, 7.514, 8.456], [2.782, 2.344, 6.239], [2.422, 7.896, 11.149], [6.246, 7.569, 5.53], [6.214, 5.723, 7.437], [0.939, 7.236, 13.313], [0.01, 8.202, 10.124], [10.159, 5.142, 11.378], [2.756, 3.814, 5.551], [6.211, 10.37, 6.156], [9.218, 1.64, 11.493], [10.495, 1.789, 7.79], [9.468, 9.701, 8.309], [2.093, 6.323, 6.146], [4.251, 1.66, 6.017], [7.948, 7.632, 9.518], [1.055, 2.228, 10.204], [5.809, 8.817, 10.601], [6.706, 8.83, 6.476], [8.045, 3.649, 6.171], [1.989, 6.703, 12.171], [5.398, 9.185, 13.848], [3.29, 5.213, 6.134], [9.543, 6.355, 15.111], [1.032, 0.895, 17.545], [5.237, 6.555, 9.51], [4.337, 2.527, 12.336], [5.64, 3.99, 9.217], [7.078, 0.398, 12.508], [9.286, 6.037, 12.434], [1.117, 7.121, 7.184], [7.902, 0.794, 11.188], [1.428, 1.684, 5.59], [7.371, 4.934, 5.343], [9.78, 4.975, 8.436], [0.232, 2.192, 11.622], [6.162, 5.963, 5.832], [6.855, 2.518, 6.195], [9.676, 9.382, 6.738], [8.59, 4.231, 7.611], [10.389, 1.69, 6.158], [6.295, 7.852, 9.43], [3.717, 4.89, 7.664], [0.492, 8.458, 6.493], [5.809, 0.174, 13.502], [9.335, 5.114, 9.987], [5.705, 2.435, 9.61], [9.864, 6.978, 13.636], [3.595, 9.134, 23.685], [5.404, 6.704, 19.514], [0.084, 5.728, 19.986], [10.304, 2.746, 19.303], [1.846, 2.733, 23.255], [1.847, 7.982, 23.252], [3.626, 4.59, 17.433], [7.098, 6.693, 23.621], [3.712, 5.732, 19.873], [3.596, 5.318, 22.154], [5.347, 7.981, 23.253], [9.417, 1.042, 15.661], [5.605, 5.544, 17.851], [9.106, 8.411, 13.848], [7.284, 2.632, 19.511], [0.1, 0.068, 22.154], [2.196, 3.304, 18.664], [0.027, 9.265, 16.382], [0.094, 3.884, 23.678], [5.345, 9.448, 21.865], [0.47, 4.511, 18.486], [5.421, 1.506, 19.422], [6.984, 9.197, 18.395], [7.41, 1.022, 16.268], [6.967, 4.086, 18.159], [7.066, 5.362, 19.989], [0.097, 6.694, 23.621], [3.598, 1.444, 23.627], [1.847, 4.197, 21.863], [3.826, 4.549, 14.171], [1.682, 1.503, 19.39], [8.849, 9.452, 21.861], [1.849, 1.471, 21.673], [8.85, 6.723, 21.667], [8.846, 2.731, 23.248], [0.097, 9.136, 23.679], [8.902, 1.389, 19.655], [7.094, 3.882, 23.674], [5.343, 1.469, 21.667], [7.098, 1.442, 23.618], [8.684, 6.533, 19.543], [8.998, 8.128, 15.986], [5.346, 6.72, 21.669], [5.344, 3.588, 13.129], [5.345, 2.732, 23.248], [8.846, 4.201, 21.86], [8.852, 1.472, 21.665], [0.096, 5.317, 22.153], [1.849, 6.719, 21.67], [7.097, 0.066, 22.152], [0.123, 0.279, 20.083], [3.597, 3.885, 23.68], [7.391, 9.289, 16.275], [7.096, 5.318, 22.153], [3.597, 0.067, 22.158], [7.172, 7.879, 19.928], [4.51, 0.969, 12.855], [6.219, 1.091, 14.768], [5.218, 8.317, 18.332], [4.995, 3.135, 18.37], [1.849, 9.446, 21.861], [8.848, 7.984, 23.249], [7.096, 0.123, 20.017], [3.596, 6.692, 23.625], [0.097, 1.443, 23.624], [5.344, 4.199, 21.858], [3.551, 0.715, 19.799], [7.097, 9.134, 23.678], [6.065, 0.541, 17.766], [8.687, 7.778, 17.959], [8.917, 4.985, 18.118], [8.884, 0.279, 17.935], [1.818, 5.549, 17.5], [4.212, 5.749, 15.732], [6.01, 7.286, 12.524], [2.515, 10.449, 11.832], [3.245, 3.459, 15.789], [7.893, 3.732, 13.997], [2.486, 1.205, 14.99], [10.238, 10.153, 13.336], [4.207, 9.975, 9.669], [2.945, 3.109, 12.893], [2.005, 7.716, 19.307], [4.976, 7.752, 15.474]]}, "structure_after_r2SCAN": {"cell_angstrom": [10.5, 10.5, 29.0], "elements": "O O O O O O O O O Si O O Si Si O Si Si Si O O O O O O O Si O O O O O Si O O O O O O O O O O Si Si Si O Si O O O Si O O O Si Si O O Si Si Si O Si O Si Si O O Si O Si Si O Hf O O Hf Hf Hf O O Hf Hf O O O O Hf O O O O Hf Hf Hf Hf Hf O O O O Hf Hf O O O Hf O Hf O O O Hf Hf O O Hf O O Hf O Hf O O O Hf Hf O O O O O O Hf O O O O O O O O O O O O Tl Ag O Tl Tl Ag Ag O Tl Ag", "tags": "011011101101010001010010001001110010000111001101111111010001000001001111211122121221111211221111112221122222122211212222221212211111221222121111111111111111", "positions_angstrom": [[2.528, 2.356, 7.858], [2.043, 9.973, 9.539], [8.489, 9.945, 10.612], [9.384, 2.866, 5.585], [0.992, 1.336, 12.735], [10.446, 3.759, 12.094], [3.282, 6.084, 12.901], [5.701, 1.542, 8.243], [4.521, 2.31, 10.692], [1.636, 8.453, 9.761], [9.777, 0.232, 5.854], [1.205, 5.752, 11.158], [1.121, 2.605, 8.632], [10.384, 0.425, 16.805], [4.651, 5.591, 5.315], [5.046, 5.304, 8.469], [5.757, 1.38, 6.63], [9.101, 8.837, 9.632], [10.267, 6.33, 7.67], [7.558, 3.124, 16.522], [6.161, 8.542, 7.972], [0.676, 4.146, 8.475], [7.066, 1.87, 10.29], [8.3, 8.687, 6.303], [2.06, 7.514, 8.456], [2.782, 2.344, 6.239], [2.453, 7.946, 11.124], [6.246, 7.569, 5.53], [6.214, 5.723, 7.437], [1.004, 7.279, 13.285], [0.028, 8.221, 10.122], [10.215, 5.178, 11.364], [2.756, 3.814, 5.551], [6.211, 10.37, 6.156], [9.246, 1.701, 11.499], [10.495, 1.789, 7.79], [9.468, 9.701, 8.309], [2.093, 6.323, 6.146], [4.251, 1.66, 6.017], [7.958, 7.655, 9.532], [1.074, 2.232, 10.202], [5.838, 8.841, 10.601], [6.706, 8.83, 6.476], [8.045, 3.649, 6.171], [2.045, 6.742, 12.141], [5.465, 9.277, 13.879], [3.29, 5.213, 6.134], [9.646, 6.427, 15.101], [1.202, 1.033, 17.503], [5.245, 6.561, 9.508], [4.383, 2.567, 12.305], [5.65, 3.996, 9.214], [7.12, 0.45, 12.497], [9.351, 6.083, 12.419], [1.117, 7.121, 7.184], [7.941, 0.837, 11.178], [1.428, 1.684, 5.59], [7.371, 4.934, 5.343], [9.78, 4.975, 8.436], [0.27, 2.23, 11.624], [6.162, 5.963, 5.832], [6.855, 2.518, 6.195], [9.676, 9.382, 6.738], [8.59, 4.231, 7.611], [10.389, 1.69, 6.158], [6.302, 7.859, 9.431], [3.717, 4.89, 7.664], [0.492, 8.458, 6.493], [5.874, 0.263, 13.523], [9.358, 5.126, 9.994], [5.725, 2.439, 9.596], [9.934, 7.024, 13.616], [3.818, 9.295, 23.647], [5.618, 6.83, 19.469], [0.302, 5.854, 19.939], [10.532, 2.895, 19.306], [2.069, 2.894, 23.216], [2.07, 8.143, 23.214], [3.818, 4.679, 17.382], [7.321, 6.854, 23.583], [3.925, 5.876, 19.847], [3.818, 5.48, 22.116], [5.569, 8.143, 23.215], [9.583, 1.2, 15.617], [5.806, 5.674, 17.803], [9.172, 8.456, 13.803], [7.5, 2.777, 19.46], [0.323, 0.23, 22.116], [2.402, 3.425, 18.597], [0.178, 9.407, 16.303], [0.317, 4.045, 23.64], [5.568, 9.61, 21.827], [0.67, 4.644, 18.432], [5.64, 1.65, 19.39], [7.197, 9.332, 18.373], [7.572, 1.16, 16.231], [7.174, 4.221, 18.11], [7.279, 5.505, 19.944], [0.32, 6.856, 23.583], [3.82, 1.605, 23.589], [2.07, 4.359, 21.825], [3.932, 4.607, 14.123], [1.891, 1.638, 19.349], [9.072, 9.614, 21.823], [2.071, 1.632, 21.635], [9.072, 6.885, 21.628], [9.069, 2.892, 23.209], [0.32, 9.297, 23.64], [9.122, 1.537, 19.618], [7.316, 4.043, 23.636], [5.566, 1.631, 21.629], [7.32, 1.604, 23.58], [8.9, 6.669, 19.508], [9.156, 8.238, 15.963], [5.569, 6.882, 21.631], [5.418, 3.632, 13.048], [5.568, 2.893, 23.21], [9.069, 4.362, 21.821], [9.075, 1.634, 21.627], [0.319, 5.479, 22.114], [2.072, 6.881, 21.631], [7.32, 0.227, 22.114], [0.331, 0.42, 20.042], [3.819, 4.046, 23.642], [7.589, 9.431, 16.243], [7.318, 5.479, 22.114], [3.819, 0.228, 22.12], [7.388, 8.018, 19.897], [4.564, 1.031, 12.876], [6.329, 1.195, 14.764], [5.436, 8.445, 18.287], [5.199, 3.267, 18.34], [2.072, 9.608, 21.823], [9.071, 8.146, 23.211], [7.323, 0.269, 19.984], [3.819, 6.854, 23.586], [0.32, 1.604, 23.586], [5.567, 4.36, 21.82], [3.767, 0.869, 19.766], [7.32, 9.295, 23.64], [6.271, 0.674, 17.747], [8.897, 7.913, 17.929], [9.12, 5.114, 18.082], [9.075, 0.432, 17.891], [2.047, 5.698, 17.492], [4.419, 5.788, 15.657], [6.121, 7.388, 12.568], [2.526, 10.433, 11.867], [3.36, 3.54, 15.757], [7.983, 3.741, 13.862], [2.594, 1.281, 14.971], [10.291, 10.192, 13.303], [4.199, 9.95, 9.737], [3.003, 3.167, 12.871], [2.249, 7.802, 19.212], [5.138, 7.836, 15.537]]}, "run_times": ["melt and quench of 2 cells with the learned potential PET-MAD, 64 runs (156 atoms): 1,989 to 6,281 s each on 4 vCPUs (AMD EPYC, Intel Xeon).", "r²SCAN relaxation, 124 runs (156 atoms): 122 to 889 s each on 16 vCPUs (AMD EPYC, Intel Xeon).", "HSE06 single point, 4 runs (156 atoms): 450 to 810 s each on 16 vCPUs (AMD EPYC, Intel Xeon)."]}